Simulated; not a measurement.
{"material": "A free film of rock salt (Fm-3m) AlN with (100) faces, 8 layers of cations thick, in a 2×2 cell, at its crystal's own lattice, with 3 × (H2O taken up) on each face of the cell", "series": ["A free film of rock salt (Fm-3m) AlN with (100) faces, 8 layers of cations thick, in a 2×2 cell, at its crystal's own lattice, with n × (H2O taken up) on each face of the cell. What changes is the number n.", "A free film of rock salt (Fm-3m) AlN with (100) faces, 8 layers of cations thick, in a 2×2 cell, at its crystal's own lattice, with both faces ended alike. What changes is the ending.", "A free film of a compound in the phase rock salt (Fm-3m) with (100) faces, 8 layers of cations thick, in a 2×2 cell, at its crystal's own lattice, with 3 × (H2O taken up) on each face of the cell. What changes is the compound."], "method": "Plane-wave PAW DFT in VASP 6.6.1, with static nuclei and a 600 eV cutoff, on a neutral periodic film of Al32N32H12O6 with 14 Å of vacuum and a dipole correction. It was cut from the crystal's r²SCAN+rVV10 structure (indexed on a cell of 4.030, 4.030 and 4.030 Å at 90.0°, 90.0° and 90.0°), with a face of 5.699 × 5.699 Å at 90.0°. Energies are on a 2×2 k-mesh that is shifted off Γ. Levels are on a 3×3 one with Γ, which can miss a band's edge, and so are HSE06's energies, as differences from r²SCAN+rVV10's. One-shot HSE06 is HSE06's energy and levels on r²SCAN+rVV10's orbitals, without self-consistency. There is no vibrational energy, substrate or electrode. The learned potential PET-MAD, with an electrostatic term of ours, relaxed 752 arrangements of a face on 1 cut of the crystal, with the inside held, and then 48 whole films. It also relaxed 1 start made from the forms that like films take at another thickness or strain, in a smaller cell or in a like compound. With steps from PET-MAD, r²SCAN+rVV10 relaxed 4 structures, and this is the lowest that keeps the phase. The others ended +0.02, +0.03 and -1.62 eV from it. No larger cell was searched, and no other phase unless this film or a like one fell into it. Its cations were cut only as they can be in the face's smallest cell. Every atom was free, with no symmetry. The other functionals' values are single points on that structure and on its crystal's. By our own marks, a film keeps its phase if at most a twentieth of its middle layers' bonds break, as few are new, and as vectors they lie within 0.35 Å of the crystal's on average. A bond that moves by over 1.2 Å counts as broken.", "known_errors": ["r²SCAN+rVV10's adsorption energies of water, with no vibrations, against 10 heats measured on oxides' powders: 39% off on average (our mark is 25%), and 10 are too large in size; the changes between them are 59% off (mark 50%), and 26 of 33 go the right way. This missed our marks.", "r²SCAN+rVV10's adsorption energies of water and ammonia, with no vibrations, against 6 from thermal desorption off single faces of TiO2 and MgO: 24% off on average (our mark is 25%), and 5 are too large in size; the changes between them are 40% off (mark 50%), and 6 of 6 go the right way. This met our marks.", "r²SCAN+rVV10's surface energies with water, against 7 measured on powders: 62% off on average (our mark is 25%), and 0 are too large in size; the changes between them are 92% off (mark 50%), and 13 of 17 go the right way. This missed our marks.", "The crystals' ionisation energies in HSE06, one-shot or self-consistent, against 9 from photoemission on oxides and GaN: 7% off on average (our mark is 10%), and 3 are too large in size; the changes between them are 71% off (mark 50%), and 24 of 27 go the right way. This missed our marks.", "A search with twice the effort, from another seed, found a lower form, by over 0.02 J/m², in 3 of 34 films with an ending or moved ions that keep their phase. The largest gain was 0.09 J/m², or 8% of their mean surface energy.", "The records give the forms so found, but a film with no such start may have missed as much.", "With hydrogen on the faces, the levels depend on which of several nearly tied arrangements is lowest. In 33 of our first 94 watered films with several forms, those within 0.1 eV of each other differed by over 0.5 eV in the vacuum's step, and by up to 1.9 eV, or 30% of an ionisation energy.", "In PBEsol, Quantum ESPRESSO's energies for each area differ from VASP's by 1.1% on average, in 82 of our bare films.", "On average over the 39 of our bare AlN films that had both, one-shot HSE06 differs from self-consistent HSE06 by 0.2% in the energy for each area, +0.12 eV (+1.9%) in the ionisation energy and +0.01 eV (+0.3%) in the gap."], "doubts": ["Some of these results are doubtful; see the notes after them."], "thickness_at_the_crystal's_density_nm": 1.61, "r²SCAN+rVV10_phase": "Of the 144 bonds that its middle has as cut, it has broken 0, and it has made 0 new. As vectors they lie 0.03 Å from the crystal's. The coordination there is 6.0. So it keeps its phase. It is only metastable, as another film that was found lies 1.62 eV a cell (51 meV per cation) lower in r²SCAN+rVV10, at the same lattice. Of the 144 bonds that that one's middle has as cut, it has broken 77, and it has made 5 new. As vectors they lie 1.15 Å from the crystal's. The coordination there is 4.0. So it has left its phase, as it was cut. Of the compound's crystals that we calculated, each turned and strained to fit, the nearest to its middle is wurtzite (P6₃mc), with the atoms a root-mean-square 0.59 Å off, and the next is body-centred tetragonal (P4₂/mnm), at 0.66 Å. That is no close fit.", "energies": {"about": "The film's energy over that of its crystal and the gases, for the area of its two faces, so it's their mean. The cell takes up 6 H2O, as free molecules at 0 K.", "surface_energy_J_per_m2": {"r²SCAN+rVV10": -1.19, "r²SCAN": -1.265, "PBEsol": -1.1, "LDA": -1.465, "one-shot HSE06": -0.961}, "the_compound's_usual_phase": "wurtzite (P6₃mc)", "the_film's_energy_over_that_phase's_crystal_and_the_gases_meV_per_cation": {"r²SCAN+rVV10": 138.3, "r²SCAN": 170.8, "PBEsol": 67.8, "LDA": 2.4, "one-shot HSE06": 192.6}, "its_own_crystal's_part_of_that_meV_per_cation": {"r²SCAN+rVV10": 289.1, "r²SCAN": 331.0, "PBEsol": 207.2, "LDA": 188.1, "one-shot HSE06": 314.4}, "coverage": "9.24 × (H2O taken up) per nm²", "energy_of_the_change_from_the_bare_film_eV": {"for": "each (H2O taken up)", "r²SCAN+rVV10": -2.03, "r²SCAN": -1.895, "PBEsol": -1.765, "LDA": -2.144, "one-shot HSE06": -1.655, "methods_agree_on_the_sign": "yes"}}, "r²SCAN+rVV10_stress": {"about": "The film's stress beyond its crystal's, as the mean of its two faces. It's positive where a face would shrink, and x is along the cell's first axis.", "surface_stress_N_per_m": {"xx": 2.26, "yy": 3.43, "xy": 0.0}}, "levels_eV": {"the_top's_vacuum_over_the_bottom's": {"r²SCAN+rVV10": 0.0, "r²SCAN": 0.0, "PBEsol": 0.0, "LDA": 0.0}, "about_the_edges": "Against the vacuum beside each face. The film's own edges are its last filled and first empty levels, wherever in the film they lie. The crystal's edges are those of the bulk, placed by the mean potential at the middle layers' cations, so they leave out surface states and confinement.", "the_film's_own_edges": {"r²SCAN+rVV10": {"top": {"ionisation_energy": 5.21, "electron_affinity": 1.6}, "bottom": {"ionisation_energy": 5.21, "electron_affinity": 1.6}, "gap": 3.61}, "one-shot HSE06": {"top": {"ionisation_energy": 5.78, "electron_affinity": 1.39}, "bottom": {"ionisation_energy": 5.78, "electron_affinity": 1.38}, "gap": 4.39}}, "the_crystal's_edges": {"r²SCAN+rVV10": {"top": {"ionisation_energy": 5.11, "electron_affinity": -0.45}, "bottom": {"ionisation_energy": 5.11, "electron_affinity": -0.45}, "gap": 5.56}, "one-shot HSE06": {"top": {"ionisation_energy": 5.67, "electron_affinity": -0.32}, "bottom": {"ionisation_energy": 5.66, "electron_affinity": -0.32}, "gap": 5.98}}, "change_in_the_crystal's_ionisation_energy_from_the_bare_film_as_the_faces'_mean": {"r²SCAN+rVV10": 0.27, "one-shot HSE06": 0.27, "methods_agree_on_the_sign": "yes"}}, "r²SCAN+rVV10_structure": {"about": "Coordinations are Hoppe's effective ones, with their weighted bond lengths. An anion's charge is Bader's, with its hydrogens'. A face's anions are those down to 1.2 Å under its outer layer of cations.", "space_group_within_0.05_A": "P1", "its_cut_leaves_two_like_faces": true, "the_crystal": {"coordination": 6.0, "bond_A": 2.015, "bader_charge_e": 2.47, "anions": ["4 N on 6 cations at 2.01 Å, -2.47 e"]}, "layers_of_cations_from_the_top": {"coordination": [5.1, 6.0, 6.0, 6.0, 6.0, 6.0, 6.0, 5.1], "bond_A": [1.975, 2.005, 2.016, 2.015, 2.015, 2.016, 2.004, 1.975], "bader_charge_e": [2.47, 2.47, 2.47, 2.47, 2.47, 2.47, 2.47, 2.47]}, "spacings_between_them_A": [2.096, 2.008, 2.018, 2.015, 2.017, 2.008, 2.095], "their_changes_from_the_crystal's_percent": [4.0, -0.3, 0.1, 0.0, 0.1, -0.3, 4.0], "each_face's_anions_and_any_foreign_ones_inside": {"top": ["2 N on 5 cations at 1.96 Å, -2.42 e", "1 NH2 on 1 cation at 1.88 Å, -0.78 e", "1 NH3 on 1 cation at 1.99 Å, -0.01 e", "2 O on 5 cations at 2.06 Å, -1.73 e", "1 OH on 1 cation at 1.76 Å, -0.84 e"], "bottom": ["2 N on 5 cations at 1.96 Å, -2.42 e", "1 NH2 on 1 cation at 1.88 Å, -0.78 e", "1 NH3 on 1 cation at 1.99 Å, -0.01 e", "2 O on 5 cations at 2.06 Å, -1.73 e", "1 OH on 1 cation at 1.76 Å, -0.84 e"]}, "cell_A": [[5.699, 0.0, 0.0], [0.0, 5.699, 0.0], [0.0, 0.0, 33.2]], "fractional_positions": {"H": "0.0504 0.8640 0.7897; 0.6023 0.4209 0.7877; 0.8565 0.0651 0.7858; 0.3205 0.4404 0.7847; 0.4808 0.6908 0.7814; 0.3236 0.0455 0.7780; 0.5736 0.7046 0.2221; 0.7308 0.0596 0.2187; 0.5705 0.3101 0.2154; 0.1062 0.6851 0.2142; 0.8523 0.3295 0.2124; 0.3006 0.8858 0.2103", "N": "0.0172 0.0177 0.7752; 0.4716 0.5130 0.7741; 0.7569 0.2554 0.7114; 0.7535 0.7445 0.7114; 0.4971 0.0001 0.6537; 0.4968 0.5004 0.6522; 0.0041 0.0001 0.6522; 0.0022 0.5002 0.6505; 0.7491 0.2491 0.5913; 0.7491 0.7513 0.5913; 0.2512 0.2493 0.5908; 0.2513 0.7510 0.5908; 0.9999 0.5001 0.5305; 0.0000 0.0003 0.5304; 0.5004 0.5000 0.5304; 0.5003 0.0003 0.5302; 0.7505 0.7501 0.4698; 0.2498 0.7500 0.4697; 0.7506 0.2503 0.4696; 0.2497 0.2503 0.4695; 0.5012 0.9993 0.4092; 0.5012 0.5010 0.4092; 0.9992 0.9991 0.4088; 0.9991 0.5013 0.4087; 0.2522 0.2501 0.3496; 0.2541 0.7503 0.3478; 0.7468 0.2499 0.3478; 0.7472 0.7503 0.3464; 0.0035 0.0059 0.2887; 0.0069 0.4950 0.2886; 0.7216 0.2374 0.2260; 0.2671 0.7323 0.2249", "O": "0.4837 0.9997 0.7701; 0.2377 0.7365 0.7102; 0.2440 0.2646 0.7095; 0.4940 0.4858 0.2905; 0.4876 0.0138 0.2899; 0.7336 0.7507 0.2300", "Al": "0.9930 0.9986 0.7188; 0.5322 0.0020 0.7176; 0.5116 0.4989 0.7147; 0.9872 0.5001 0.7078; 0.7486 0.7536 0.6521; 0.7497 0.2466 0.6520; 0.2508 0.7529 0.6512; 0.2515 0.2476 0.6512; 0.5001 0.5002 0.5914; 0.0005 0.0001 0.5913; 0.9999 0.5002 0.5911; 0.5002 0.0002 0.5908; 0.2502 0.2501 0.5304; 0.7500 0.7503 0.5304; 0.2503 0.7502 0.5303; 0.7501 0.2500 0.5303; 0.9999 0.0000 0.4697; 0.5004 0.5002 0.4697; 0.5004 0.0001 0.4696; 0.9999 0.5003 0.4696; 0.7502 0.7502 0.4093; 0.2498 0.2501 0.4090; 0.2504 0.7502 0.4088; 0.7502 0.2501 0.4087; 0.5015 0.5028 0.3489; 0.5008 0.9975 0.3488; 0.9998 0.5038 0.3480; 0.9987 0.9968 0.3480; 0.2372 0.2503 0.2922; 0.7616 0.2515 0.2854; 0.7822 0.7484 0.2825; 0.2430 0.7518 0.2812"}}, "notes_on_the_results": {"doubts": ["Any faces with which it leaves its phase are passed over, so its faces needn't be those that it has at other thicknesses.", "No barrier towards the lower film was calculated, so this one may only rest on a shoulder on the way there."]}, "run_times": ["a crystal's r²SCAN+rVV10 relaxation in VASP, with steps from PET-MAD, 4 runs (2 to 4 atoms): 84 to 162 s each on 8 vCPUs (AMD EPYC).", "a search of the faces with the learned potential PET-MAD, 5 runs (16 to 82 atoms): 121 to 700 s each on 16 vCPUs (AMD EPYC).", "a film's r²SCAN+rVV10 relaxation in VASP, with steps from PET-MAD (16 atoms): 259 s on 8 vCPUs (AMD EPYC).", "a film's r²SCAN+rVV10 relaxation in VASP, with steps from PET-MAD, 4 runs (82 atoms): 441 to 843 s each on 32 vCPUs (AMD EPYC, Intel Xeon).", "relaxations with the learned potential PET-MAD, 2 runs (82 atoms): 59 to 68 s each on 8 vCPUs (AMD EPYC).", "a film's single points in VASP, in r²SCAN+rVV10, r²SCAN, PBEsol and the LDA, with Bader's charges by critic2 (82 atoms): 886 s on 32 vCPUs (AMD EPYC).", "a film's one-shot HSE06 single point in VASP, after one in r²SCAN+rVV10 (82 atoms): 435 s on 32 vCPUs (Intel Xeon).", "a crystal's single points in VASP, in r²SCAN+rVV10, r²SCAN, PBEsol and the LDA, with Bader's charges by critic2, 4 runs (2 to 8 atoms): 86 to 229 s each on 8 vCPUs (AMD EPYC).", "a crystal's one-shot HSE06 single point in VASP, after one in r²SCAN+rVV10, 4 runs (2 to 8 atoms): 55 to 146 s each on 8 vCPUs (AMD EPYC).", "a film's single points in VASP, in r²SCAN+rVV10, r²SCAN, PBEsol and the LDA, with Bader's charges by critic2 (16 atoms): 239 s on 8 vCPUs (AMD EPYC).", "a film's one-shot HSE06 single point in VASP, after one in r²SCAN+rVV10 (16 atoms): 160 s on 16 vCPUs (AMD EPYC).", "a film's HSE06 single point in VASP, after one in r²SCAN+rVV10 (16 atoms): 544 s on 32 vCPUs (Intel Xeon).", "a crystal's HSE06 single point in VASP, after one in r²SCAN+rVV10 (2 atoms): 345 s on 16 vCPUs (AMD EPYC).", "a molecule's r²SCAN+rVV10 relaxation in VASP, and its single points in the other functionals (3 atoms): 457 s on 16 vCPUs (AMD EPYC).", "a crystal's r²SCAN+rVV10 relaxation in VASP, with steps from PET-MAD (8 atoms): 309 s on 16 vCPUs (AMD EPYC)."]}